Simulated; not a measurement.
{"formula": "Mg3ZrIr4", "space_group": "P4/mmm", "property": "Mössbauer parameters", "of": {"nucleus": "193Ir"}, "method": {"name": "r²SCAN", "program": "dft", "known_error": "These runs use's own PAW data, which differ from the ground state's."}, "notes": ["Spin–orbit coupling is left out, which can move the gradients at and beside Ir. In our tests it moved some heavy elements' by next to nothing, and Bi's in Bi₂Se₃ by over half.", "Where the asymmetry is near 1, the signs and Vzz's axis say little."], "structure": {"cell": {"a": 4.441, "c": 6.274}, "sites": [["Mg", "1a", 0, 0, 0], ["Mg", "1b", 0, 0, 0.5], ["Mg", "1c", 0.5, 0.5, 0], ["Zr", "1d", 0.5, 0.5, 0.5], ["Ir", "4i", 0, 0.5, 0.2445]], "relaxed_in": "r²SCAN", "starting_structure": "a guess, made by putting other elements into another crystal's structure, and relaxing or resizing it with learned potentials"}, "values": {"sites": {"Ir": {"isomer_shift_mm_per_s": 0.19, "quadrupole_splitting_mm_per_s": -0.83, "Vzz_1e21_V_per_m2": -4.83, "asymmetry": 0.86, "Vzz_axis": "at right angles to c"}}}, "ground_state": {"method": "r²SCAN", "program": "dft", "energy_above_hull_meV_per_atom": 7, "magnetic_order": "none"}, "notes_on_the_results": {"notes": ["The parameters are for atoms at rest. Velocities are for the γ ray of 73 keV. The splitting has the sign of eQVzz, for the ground level's tabulated quadrupole moment Q of +751 mb (Stone, IAEA, INDC(NDS)-0833, 2021).", "At Ir, a coarser mesh of k-points changes the quadrupole splitting by 0.15 mm/s.", "By Löwdin's projections in the DFT code, Ir's d orbitals hold 8.40 electrons, and dxy + dx²−y² − (dxz + dyz)/2 − dz² is −0.09, with z along the axis of Vzz. These counts move charge from anions to cations, so they compare only between sites with like neighbours, and to about 0.03 electron. A positive imbalance makes Vzz more positive, but uneven p orbitals, which aren't counted, often outweigh it.", "The isomer shift is against Ir metal, from the density at the nucleus by a straight line that is fitted to the measured shifts of 7 sites. So few sites make the known error itself unsure, and five of them are complex ions, which we calculated in salts of our own choice."]}, "run_times": {"this_property": ["r²SCAN single point with electric field gradients (8 atoms, 3,042 k-points): 1.8 min on 4 vCPUs (Intel Xeon).", "r²SCAN single point with electric field gradients on a coarser k-mesh as a check (8 atoms, 1,372 k-points): 21 s on 4 vCPUs (Intel Xeon).", "r²SCAN single point (8 atoms, 720 k-points): 15 s on 4 vCPUs (AMD EPYC).", "Together these used 9.5 vCPU-minutes."]}}